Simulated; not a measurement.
{"material": "amorphous Nb₀.₈Zr₀.₂O₂.₄ on monolayer WSe₂", "family": "amorphous insulators on monolayer channels", "design": {"channel": "WSe2", "host": "Nb", "guest": "Zr", "share": 0.2, "nitrogen": 0}, "what": "one periodic stack of amorphous Nb₀.₈Zr₀.₂O₂.₄ and monolayer WSe₂, with two interfaces", "formula": "Nb28W12Zr7H8O88Se24", "method": "A stack is periodic, with one perfect trigonal prismatic sheet of 12 formula units between the two faces of a film of the insulator. The film was melted and quenched alone by the learned potential PET-MAD, with every mass set to 25 u, and four hydrogens on each face, which extra anions balance (two H₂O in an oxide). Restraints kept it within 21 Å, the anions apart, and each hydrogen on an anion near its face. That potential, with D3's dispersion, laid the sheet on the film and set the stack's height. Then r²SCAN+rVV10 relaxed its atoms for up to about eight steps at Γ, and r²SCAN at one other k-point lined up the sheet and the film's middle by the potentials at their atoms. The insulator's edges are medians over 6 cells of the glass alone, which PET-MAD quenched and r²SCAN relaxed. They are from PBE0 with 1/ε∞ of exact exchange, in one snapshot of PET-MAD's zero-point and 300 K vibrations. The sheet is cut from the 2H crystal, as r²SCAN+rVV10 relaxes that. Its edges are the free sheet's in HSE06, each moved as spin–orbit coupling moves r²SCAN's. The code is our DFT code, but for the crystal, the spin–orbit shifts and the glass's ε∞, which are VASP's.", "check_against_measurements": {"summary": "This method failed its check, against 20 barriers for holes by photoemission on MoS₂ and WS₂ of one or more layers. A change of insulator was 1.31 eV off (root mean square), where 0.5 was allowed and predicting no change gives 1.28. The values were 1.0 eV off, and the worst, one each of TiO₂ and ZnO, 2.5 eV. Three changes of channel on silica were 0.95 eV off, against 0.57. Six conduction edges by internal photoemission were from 0.4 eV too low to 1.4 eV too high. These figures are from before hydrogen was tethered to the anions in the melt. The channel's gap, which the barrier for electrons subtracts, is unchecked, as are the density, the permittivity and the bonds.", "properties": {}}, "caveats": ["The barriers rest on the dipoles of the film's faces, which the potential and the assumed amount of hydrogen set, and the standard errors leave that out. The potential feels no long-range field, and nothing keeps a film unpolarised. So a stack's barriers are for the film's middle, between faces whose own can differ by 2 eV. An insulator that is grown on a sheet may meet it quite differently, and its screening of the sheet's gap isn't included.", "A stack has a gap if r²SCAN gives it over 0.3 eV at its one k-point. The others are averaged in, and the mean is unsound if they are the majority.", "By our own rule, a cell is partly crystallised if its cations' strongest Bragg peak is over half a perfect crystal's. Glassy ones have 0.15 to 0.4 of it, and some lie between.", "The hybrid's gaps of these glasses can miss those of real films by about 2 eV either way. Silica's is 9.9 eV against a measured 8.9 (Afanas'ev and Stesmans, 2000).", "The quick quench leaves defects in some films, such as molecules of water, or silicon with under four anions."], "this_stack": {"electron_barrier_ev": -1.173, "hole_barrier_ev": 4.528, "r2scan_gap_at_one_k_point_ev": 0.113}, "mean_of_all_stacks": {"electron_barrier_ev": -0.336, "hole_barrier_ev": 3.692, "percent_with_a_gap": 93.75}, "partly_crystallised": false, "strongest_bragg_peak_of_the_cations": 0.302, "closest_pair_across_without_hydrogen": {"atoms": "Se–O", "angstrom": 3.0}, "hydrogens_on_no_anion": 0, "oxygens_with_two_or_more_hydrogens": 1, "quench_ps": 14.7, "structure_from_learned_potential": {"lattice_angstrom": [[11.424, 0.0, 0.0], [-5.712, 9.894, 0.0], [0.0, 0.0, 23.95]], "sites_fractional": [["W", 0.1651, 0.6585, 0.0719], ["Se", 0.8311, 0.3253, 0.0026], ["Se", 0.8298, 0.3247, 0.1413], ["W", 0.332, 0.9924, 0.0715], ["Se", 0.998, 0.6588, 0.0027], ["Se", 0.9975, 0.6577, 0.1407], ["W", 0.1647, 0.1595, 0.0727], ["Se", 0.8307, 0.8259, 0.0033], ["Se", 0.8309, 0.8242, 0.1421], ["W", 0.3311, 0.4919, 0.0722], ["Se", 0.9954, 0.1565, 0.0047], ["Se", 0.998, 0.1599, 0.1423], ["W", 0.4978, 0.8251, 0.0722], ["Se", 0.1644, 0.4913, 0.0028], ["Se", 0.1646, 0.4923, 0.1418], ["W", 0.4977, 0.3261, 0.0727], ["Se", 0.1643, 0.9929, 0.0027], ["Se", 0.1662, 0.9924, 0.1405], ["W", 0.6639, 0.6582, 0.0723], ["Se", 0.3311, 0.3252, 0.0032], ["Se", 0.3311, 0.3259, 0.142], ["W", 0.8304, 0.9912, 0.0737], ["Se", 0.4975, 0.6584, 0.0026], ["Se", 0.4973, 0.6585, 0.1415], ["W", 0.6642, 0.1593, 0.0718], ["Se", 0.332, 0.8255, 0.0024], ["Se", 0.3313, 0.8259, 0.1413], ["W", 0.8302, 0.4912, 0.0721], ["Se", 0.4978, 0.1604, 0.0029], ["Se", 0.4975, 0.1584, 0.1416], ["W", 0.9975, 0.8254, 0.0721], ["Se", 0.664, 0.4919, 0.0027], ["Se", 0.6646, 0.4924, 0.142], ["W", 0.9973, 0.3258, 0.0725], ["Se", 0.6657, 0.9917, 0.0036], ["Se", 0.6632, 0.9928, 0.1416], ["O", 0.6507, 0.697, 0.7936], ["O", 0.4001, 0.5025, 0.7383], ["O", 0.9463, 0.605, 0.79], ["Zr", 0.5072, 0.8272, 0.466], ["O", 0.4276, 0.1068, 0.4816], ["O", 0.5299, 0.8268, 0.2494], ["O", 0.1232, 0.4446, 0.4821], ["O", 0.2523, 0.0902, 0.5644], ["O", 0.9479, 0.3227, 0.3805], ["O", 0.4691, 0.304, 0.617], ["O", 0.5931, 0.1705, 0.3863], ["O", 0.2182, 0.8828, 0.7646], ["Nb", 0.0907, 0.5037, 0.6637], ["O", 0.3916, 0.6089, 0.4497], ["O", 0.8998, 0.3832, 0.715], ["O", 0.3525, 0.8768, 0.4455], ["Nb", 0.6679, 0.1103, 0.8444], ["O", 0.2874, 0.1071, 0.3022], ["O", 0.6354, 0.651, 0.3407], ["O", 0.1593, 0.2593, 0.7917], ["O", 0.3133, 0.5342, 0.8713], ["Nb", 0.6266, 0.4772, 0.3538], ["Nb", 0.7815, 0.5383, 0.4729], ["Nb", 0.0194, 0.4695, 0.4279], ["O", 0.4644, 0.3689, 0.3222], ["O", 0.9152, 0.9001, 0.4362], ["O", 0.4182, 0.953, 0.3216], ["Nb", 0.0213, 0.8098, 0.4192], ["O", 0.9319, 0.3617, 0.2682], ["O", 0.9697, 0.541, 0.6216], ["Nb", 0.5439, 0.041, 0.6438], ["O", 0.0285, 0.6461, 0.4323], ["O", 0.8174, 0.3978, 0.437], ["O", 0.9392, 0.0211, 0.8436], ["Nb", 0.099, 0.9557, 0.2934], ["O", 0.234, 0.2698, 0.6485], ["O", 0.478, 0.8403, 0.6472], ["Nb", 0.2914, 0.4321, 0.483], ["Nb", 0.7922, 0.3848, 0.5886], ["O", 0.3416, 0.2169, 0.7286], ["Nb", 0.9963, 0.204, 0.8489], ["O", 0.7411, 0.9415, 0.3393], ["O", 0.252, 0.5814, 0.6243], ["O", 0.558, 0.0503, 0.8999], ["O", 0.2943, 0.4056, 0.3919], ["Zr", 0.7904, 0.2848, 0.3261], ["O", 0.5891, 0.7817, 0.5424], ["O", 0.7426, 0.3134, 0.8296], ["Nb", 0.771, 0.8174, 0.3731], ["O", 0.6854, 0.1152, 0.2842], ["O", 0.5146, 0.0903, 0.7888], ["O", 0.6709, 0.8021, 0.4412], ["O", 0.6532, 0.2345, 0.6249], ["O", 0.6636, 0.5109, 0.7188], ["O", 0.9374, 0.8295, 0.3414], ["Nb", 0.8885, 0.1917, 0.6992], ["O", 0.124, 0.8188, 0.2588], ["Nb", 0.3547, 0.0691, 0.7677], ["O", 0.9716, 0.746, 0.6663], ["Nb", 0.2652, 0.153, 0.4852], ["Nb", 0.9358, 0.9223, 0.6692], ["O", 0.1712, 0.5699, 0.3742], ["O", 0.365, 0.7763, 0.5354], ["Zr", 0.7927, 0.8262, 0.51], ["O", 0.4311, 0.0073, 0.5789], ["O", 0.6546, 0.365, 0.5263], ["O", 0.8826, 0.8314, 0.593], ["O", 0.7475, 0.5292, 0.6046], ["O", 0.9176, 0.7391, 0.5041], ["Zr", 0.6386, 0.2074, 0.4685], ["O", 0.1666, 0.9452, 0.4751], ["O", 0.9203, 0.0811, 0.6323], ["Nb", 0.601, 0.6188, 0.721], ["O", 0.2963, 0.1162, 0.8327], ["O", 0.7456, 0.8055, 0.6987], ["O", 0.9196, 0.0452, 0.7279], ["Nb", 0.9055, 0.4148, 0.7943], ["Nb", 0.0413, 0.7506, 0.7416], ["O", 0.7422, 0.4311, 0.3176], ["Nb", 0.4462, 0.7004, 0.5979], ["O", 0.0868, 0.106, 0.3481], ["O", 0.919, 0.2989, 0.6221], ["Nb", 0.2534, 0.245, 0.3361], ["O", 0.403, 0.3418, 0.5034], ["O", 0.1301, 0.641, 0.712], ["O", 0.9092, 0.535, 0.5291], ["O", 0.3682, 0.5928, 0.2895], ["O", 0.8118, 0.6471, 0.4075], ["Nb", 0.5693, 0.9337, 0.3074], ["O", 0.84, 0.174, 0.8873], ["O", 0.6714, 0.0241, 0.5885], ["Nb", 0.3055, 0.1571, 0.6383], ["Nb", 0.8414, 0.1306, 0.5676], ["O", 0.5336, 0.6088, 0.6338], ["O", 0.3134, 0.1725, 0.4078], ["O", 0.1397, 0.7959, 0.5665], ["Nb", 0.3065, 0.9101, 0.522], ["O", 0.2026, 0.3109, 0.2728], ["O", 0.1564, 0.2306, 0.4822], ["O", 0.0422, 0.4227, 0.8359], ["O", 0.1035, 0.3571, 0.7017], ["O", 0.3754, 0.5146, 0.5503], ["O", 0.8778, 0.0295, 0.5193], ["O", 0.607, 0.4168, 0.4267], ["O", 0.8078, 0.2626, 0.5283], ["O", 0.1399, 0.2793, 0.9009], ["O", 0.8883, 0.2144, 0.7809], ["O", 0.6239, 0.0256, 0.4737], ["O", 0.7012, 0.0913, 0.6946], ["Nb", 0.3413, 0.5926, 0.3656], ["O", 0.6732, 0.961, 0.8109], ["Nb", 0.955, 0.6959, 0.5835], ["O", 0.4016, 0.0599, 0.6816], ["Zr", 0.5467, 0.4699, 0.5703], ["O", 0.4755, 0.7833, 0.3735], ["Zr", 0.378, 0.0326, 0.3866], ["Nb", 0.2547, 0.3307, 0.7278], ["O", 0.9549, 0.8495, 0.7564], ["O", 0.1224, 0.0065, 0.6695], ["O", 0.1693, 0.8934, 0.3717], ["O", 0.6671, 0.6021, 0.5098], ["Zr", 0.7942, 0.8935, 0.7867], ["O", 0.0211, 0.9978, 0.2411], ["H", 0.1117, 0.2583, 0.2584], ["H", 0.0245, 0.4312, 0.273], ["H", 0.4348, 0.6717, 0.2664], ["H", 0.0826, 0.7708, 0.2247], ["H", 0.2389, 0.1556, 0.8373], ["H", 0.2185, 0.3699, 0.8933], ["H", 0.2344, 0.5259, 0.8521], ["H", 0.3845, 0.5652, 0.844]]}, "structure_after_r2scan": {"lattice_angstrom": [[11.424, 0.0, 0.0], [-5.712, 9.894, 0.0], [0.0, 0.0, 23.95]], "sites_fractional": [["W", 0.1655, 0.6551, 0.0719], ["Se", 0.8302, 0.3215, 0.0019], ["Se", 0.8296, 0.3205, 0.142], ["W", 0.3316, 0.9876, 0.0715], ["Se", 0.9972, 0.6545, 0.0026], ["Se", 0.9973, 0.6538, 0.1408], ["W", 0.1644, 0.1553, 0.0725], ["Se", 0.8302, 0.8214, 0.0027], ["Se", 0.8306, 0.8199, 0.1427], ["W", 0.3304, 0.4873, 0.0724], ["Se", 0.9948, 0.152, 0.004], ["Se", 0.9976, 0.1562, 0.1424], ["W", 0.4976, 0.8213, 0.0725], ["Se", 0.164, 0.4876, 0.0024], ["Se", 0.1637, 0.4881, 0.1421], ["W", 0.4974, 0.3214, 0.073], ["Se", 0.1643, 0.9888, 0.0021], ["Se", 0.1666, 0.9887, 0.1408], ["W", 0.6642, 0.6543, 0.0726], ["Se", 0.3317, 0.3213, 0.003], ["Se", 0.3306, 0.3212, 0.1427], ["W", 0.8301, 0.9867, 0.0735], ["Se", 0.4976, 0.6544, 0.0028], ["Se", 0.4971, 0.654, 0.1421], ["W", 0.6642, 0.1548, 0.0719], ["Se", 0.332, 0.8212, 0.0018], ["Se", 0.331, 0.8216, 0.142], ["W", 0.8294, 0.4865, 0.0721], ["Se", 0.4977, 0.1563, 0.0026], ["Se", 0.4973, 0.1535, 0.1422], ["W", 0.9974, 0.8221, 0.0721], ["Se", 0.6632, 0.4874, 0.0027], ["Se", 0.6642, 0.4878, 0.1426], ["W", 0.9965, 0.3216, 0.0721], ["Se", 0.6652, 0.9872, 0.0031], ["Se", 0.6639, 0.989, 0.1422], ["O", 0.6549, 0.6967, 0.7919], ["O", 0.4027, 0.503, 0.7363], ["O", 0.9514, 0.6077, 0.7895], ["Zr", 0.505, 0.8288, 0.4656], ["O", 0.4237, 0.1083, 0.482], ["O", 0.5311, 0.8354, 0.2501], ["O", 0.1241, 0.4459, 0.4878], ["O", 0.2558, 0.0825, 0.5634], ["O", 0.949, 0.3185, 0.3886], ["O", 0.4715, 0.3025, 0.6147], ["O", 0.5881, 0.1693, 0.3871], ["O", 0.2212, 0.8862, 0.7638], ["Nb", 0.0922, 0.5044, 0.6623], ["O", 0.3903, 0.611, 0.4502], ["O", 0.9051, 0.3857, 0.7132], ["O", 0.348, 0.8782, 0.447], ["Nb", 0.6708, 0.1101, 0.8427], ["O", 0.2812, 0.106, 0.3035], ["O", 0.6242, 0.6487, 0.3421], ["O", 0.1602, 0.2634, 0.7894], ["O", 0.3214, 0.5335, 0.871], ["Nb", 0.6196, 0.4754, 0.3544], ["Nb", 0.78, 0.5369, 0.4717], ["Nb", 0.0168, 0.4667, 0.4331], ["O", 0.4571, 0.3649, 0.3242], ["O", 0.9102, 0.8967, 0.4362], ["O", 0.4138, 0.9555, 0.3209], ["Nb", 0.0165, 0.8085, 0.4187], ["O", 0.9406, 0.3774, 0.2779], ["O", 0.9715, 0.5409, 0.6195], ["Nb", 0.5481, 0.0425, 0.6441], ["O", 0.0132, 0.6408, 0.4314], ["O", 0.8109, 0.3955, 0.4346], ["O", 0.9438, 0.0228, 0.842], ["Nb", 0.0929, 0.9521, 0.2927], ["O", 0.2388, 0.2698, 0.647], ["O", 0.4818, 0.8434, 0.6475], ["Nb", 0.2907, 0.433, 0.4828], ["Nb", 0.7942, 0.3852, 0.5873], ["O", 0.3429, 0.2163, 0.7274], ["Nb", 0.0012, 0.2056, 0.849], ["O", 0.7359, 0.9407, 0.3407], ["O", 0.2552, 0.5846, 0.6238], ["O", 0.5556, 0.0478, 0.8956], ["O", 0.2935, 0.408, 0.394], ["Zr", 0.7925, 0.2907, 0.3301], ["O", 0.5918, 0.7859, 0.5425], ["O", 0.7476, 0.3139, 0.827], ["Nb", 0.765, 0.8147, 0.3726], ["O", 0.6894, 0.1227, 0.2877], ["O", 0.5213, 0.0928, 0.7842], ["O", 0.6674, 0.8017, 0.4413], ["O", 0.6576, 0.2381, 0.6251], ["O", 0.6666, 0.5129, 0.7157], ["O", 0.9314, 0.826, 0.3418], ["Nb", 0.8935, 0.1939, 0.6983], ["O", 0.1128, 0.8111, 0.2606], ["Nb", 0.3595, 0.0721, 0.7677], ["O", 0.9771, 0.7477, 0.6651], ["Nb", 0.2586, 0.1502, 0.4856], ["Nb", 0.9376, 0.9237, 0.6682], ["O", 0.1675, 0.5694, 0.3801], ["O", 0.3668, 0.7785, 0.5362], ["Zr", 0.7888, 0.8248, 0.51], ["O", 0.4363, 0.0083, 0.579], ["O", 0.6556, 0.3663, 0.5259], ["O", 0.884, 0.8322, 0.5926], ["O", 0.7526, 0.5336, 0.6024], ["O", 0.9117, 0.735, 0.5044], ["Zr", 0.6333, 0.2068, 0.4688], ["O", 0.1597, 0.9443, 0.4751], ["O", 0.923, 0.0837, 0.6316], ["Nb", 0.6034, 0.6201, 0.7195], ["O", 0.3091, 0.1212, 0.8334], ["O", 0.7482, 0.8074, 0.6968], ["O", 0.9241, 0.0467, 0.7271], ["Nb", 0.9108, 0.4168, 0.7934], ["Nb", 0.0448, 0.752, 0.7409], ["O", 0.7369, 0.4317, 0.3192], ["Nb", 0.4466, 0.7039, 0.5967], ["O", 0.0809, 0.1018, 0.3509], ["O", 0.9223, 0.3009, 0.6201], ["Nb", 0.2457, 0.2418, 0.3374], ["O", 0.3974, 0.3412, 0.5044], ["O", 0.1312, 0.6414, 0.7107], ["O", 0.9122, 0.5319, 0.5262], ["O", 0.3587, 0.6018, 0.2903], ["O", 0.8019, 0.6452, 0.4075], ["Nb", 0.5683, 0.9396, 0.3078], ["O", 0.8416, 0.1721, 0.8852], ["O", 0.6754, 0.0285, 0.588], ["Nb", 0.3105, 0.1561, 0.6377], ["Nb", 0.8454, 0.1333, 0.566], ["O", 0.5357, 0.6115, 0.6327], ["O", 0.3094, 0.1731, 0.409], ["O", 0.1379, 0.7949, 0.565], ["Nb", 0.306, 0.9144, 0.5228], ["O", 0.1955, 0.3184, 0.2789], ["O", 0.1527, 0.2304, 0.4827], ["O", 0.0436, 0.4217, 0.8364], ["O", 0.1073, 0.3581, 0.6985], ["O", 0.38, 0.5204, 0.5499], ["O", 0.8792, 0.0285, 0.5192], ["O", 0.6016, 0.4135, 0.4273], ["O", 0.8078, 0.2633, 0.5271], ["O", 0.1484, 0.2782, 0.8984], ["O", 0.8967, 0.2185, 0.7789], ["O", 0.6221, 0.0267, 0.4737], ["O", 0.706, 0.0933, 0.6941], ["Nb", 0.3373, 0.5938, 0.3664], ["O", 0.6771, 0.9617, 0.8082], ["Nb", 0.9536, 0.6955, 0.5832], ["O", 0.4042, 0.0621, 0.6807], ["Zr", 0.5436, 0.473, 0.5697], ["O", 0.4699, 0.7858, 0.3746], ["Zr", 0.373, 0.0326, 0.3854], ["Nb", 0.2575, 0.3309, 0.7265], ["O", 0.9589, 0.8521, 0.7542], ["O", 0.1242, 0.009, 0.6675], ["O", 0.1654, 0.8909, 0.3721], ["O", 0.6629, 0.5994, 0.5091], ["Zr", 0.7985, 0.8941, 0.7866], ["O", 0.0156, 0.9977, 0.2427], ["H", 0.1056, 0.2799, 0.2632], ["H", 0.0231, 0.4574, 0.2678], ["H", 0.4242, 0.6745, 0.265], ["H", 0.0735, 0.7627, 0.2262], ["H", 0.259, 0.161, 0.8492], ["H", 0.2277, 0.3695, 0.8919], ["H", 0.2452, 0.5332, 0.8531], ["H", 0.3934, 0.5674, 0.8439]]}, "definitions": "The barrier for holes is the channel's valence edge less the insulator's, and that for electrons is the insulator's conduction edge less the channel's. By our own rule, the glass's valence edge passes over one filled level for every 20 anions, which in oxides usually puts it 0.2 to 0.7 eV under the highest, and with nitrogen can put it further. Its conduction edge passes over up to as many empty levels that are spread over fewer than ten atoms.", "run_times": ["r²SCAN and HSE06 on the channel in our DFT code, 2 runs (3 to 12 atoms): 24 to 45 s each on 16 vCPUs (AMD EPYC, Intel Xeon).", "melt, quench and vibrations of the glass with PET-MAD, 6 runs (102 atoms): 2,192 to 2,818 s each on 4 vCPUs (AMD EPYC).", "r²SCAN relaxation of the glass in our DFT code, 6 runs (102 atoms): 332 to 921 s each on 16 vCPUs (AMD EPYC, Intel Xeon).", "levels of the glass in our DFT code, once with HSE06 and twice with dielectric-dependent PBE0, 6 runs (102 atoms): 300 to 539 s each on 16 vCPUs (AMD EPYC).", "melt and quench of the film with PET-MAD, 16 runs (131 atoms): 1,866 to 2,802 s each on 4 vCPUs (AMD EPYC).", "relaxation of the sheet on the film with PET-MAD and D3, 16 runs (167 atoms): 266 to 1,051 s each on 4 vCPUs (AMD EPYC).", "r²SCAN+rVV10 relaxation of the stack in our DFT code, 16 runs (167 atoms): 84 to 233 s each on 16 vCPUs (AMD EPYC, Intel Xeon)."]}